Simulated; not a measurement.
{"formula": "YScO3", "space_group": "R-3", "property": "surface energy and band edges", "of": {"face": "(0 0 0 1)", "termination": "Y, with 3 O at 0.84 Å beneath it as cut"}, "method": {"name": "r²SCAN on a slab, with HSE06 for the band edges that are marked so", "program": "dft", "known_error": "In our tests on ten faces, ionisation energies were on average 0.4 eV off in HSE06 and 0.8 in r²SCAN, and up to 1.1 and 1.7 too low (MgO), and seven faces' affinities 0.3 and 0.4 eV off on average, and up to 0.9 and 1.2; the surface energy is untested."}, "notes": ["The band edges are the crystal's own, and leave out the face's states in the gap.", "The cut breaks 22.6 Y–O (2.36 Å) bonds per nm², for the two new faces together.", "The slab is bare and stoichiometric. A learned potential (PET-OMat) chose its cut and starting positions, from which r²SCAN relaxed it, with its middle held. A reconstruction may have been missed.", "The remaining notes are on the crystal's structure and ground state.", "The gap in r²SCAN is typically 20 to 30% too narrow, by our tests."], "caution": "Some of these results are doubtful; see the notes after them.", "values": {"surface_energy_J_per_m2": 1.6, "ionisation_energy_eV": 3.94, "electron_affinity_eV": -1.07, "ionisation_energy_hse06_eV": 4.61, "electron_affinity_hse06_eV": -1.6, "gap_at_face_eV": 3.17, "empty_surface_states_below_conduction_bottom_eV": 1.84, "tensile_surface_stress_averaged_over_directions_N_per_m": 0.1, "outer_atoms_move_out_from_slab_middle_A": {"Y": -0.34}}, "structure": {"cell": {"a": 5.542, "c": 14.709}, "sites": [["Y", "6c", 0, 0, 0.1376], ["Sc", "6c", 0, 0, 0.3521], ["O", "18f", 0.0211, 0.3056, 0.253]], "relaxed_in": "r²SCAN", "starting_structure": "a calculated one from the Open Quantum Materials Database", "slab": {"atoms": 50, "thickness_A": 24.5, "surface_cell": {"a": 5.54, "b": 5.54, "gamma": 120.0}}}, "ground_state": {"method": "r²SCAN", "program": "dft", "energy_above_hull_meV_per_atom": 61, "magnetic_order": "none"}, "notes_on_the_results": {"notes": ["The lowest of the face's empty states lies only 0.77 eV under the vacuum level, and so may reach well outside the face.", "Another cut of this face gives 1.71 J/m².", "The remaining notes are on the crystal's structure and ground state.", "Another structure of this formula, one from the Materials Project in space group Pnma, lies 46 meV per atom below the crystal."]}, "run_times": {"this_property": ["The learned potential PET-OMat, first guess at the structure, which DFT may not use (10 atoms): 11 s on 4 vCPUs (AMD EPYC).", "The learned potential PET-OMat, screening and relaxations of candidate slabs, 3 runs (at most 128 atoms): from 28 s (1 face) to 4.5 min (14 faces) on 16 vCPUs, summing to 6.0 min.", "r²SCAN relaxation in a fixed cell, 8 runs (9 k-points, cell with vacuum): from 10 s (30 atoms, 6 steps) to 23 s (50 atoms, 7 steps) on 16 vCPUs, summing to 2.1 min.", "r²SCAN single point, 6 runs (16 k-points, cell with vacuum): from 10 s to 28 s (both of those: 50 atoms) on 16 vCPUs (AMD EPYC), summing to 94 s.", "r²SCAN single point, 9 runs: from 9 s (10 atoms, 80 k-points) to 20 s (30 atoms, 16 k-points, cell with vacuum) on 4 vCPUs (AMD EPYC), summing to 2.2 min.", "r²SCAN single point with band energies, 4 runs (50 atoms, 16 k-points, cell with vacuum): from 19 s (bands at 14 k-points) to 53 s (bands at 38 k-points) on 16 vCPUs (AMD EPYC), summing to 2.4 min.", "r²SCAN single point with band energies, 2 runs (10 atoms, bands at 1 k-point): 5 s (50 k-points) and 6 s (4×4×4 k-mesh) on 4 vCPUs (AMD EPYC).", "HSE06 single point with band energies (10 atoms, 50 k-points, bands at 3 k-points): 13 s on 16 vCPUs (AMD EPYC).", "HSE06 single point, 4 runs (30 atoms, 9 k-points, cell with vacuum): 25 to 32 s each on 16 vCPUs (AMD EPYC), summing to 1.9 min.", "Together these used 3.9 vCPU-hours.", "These runs were for 4 cuts of its faces together."]}}